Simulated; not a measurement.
{"formula": "Mn5Ir", "space_group": "C2/m", "property": "magnetic moments under pressure", "method": {"name": "r²SCAN, from cells of slightly less and more volume with the shape and atoms relaxed, at 0 K", "program": "dft", "known_error": "In our tests of r²SCAN on three strongly magnetic metals, the net moment's fall with pressure was within 12% of the measured one in two of them, but three times too small in YFe₂, and in 29 crystals whose d ln m/d ln V was 1 or more, another meta-GGA found no magnetic order in half, and typically differed by a factor of two in the rest."}, "notes": ["r²SCAN can give V, Cr or Mn moments that are too large, or that the real metal lacks, and may then make it far too soft. In one test, on ten metals in which a third or more of the atoms were of those elements and had at least 1 μB, three bulk moduli were 24 to 43% below the measured ones, and the rest within 18%.", "The values leave out spin–orbit coupling.", "The remaining notes are on the crystal's structure and ground state.", "r²SCAN can give a metal moments that are too large, or that the real one lacks, and can choose the wrong order.", "r²SCAN's large moments on Mn made several metals' volumes over 5% too large in our tests."], "caution": "The crystal's structure or ground state is in some doubt; see the notes after the results.", "structure": {"cell": {"a": 8.728, "b": 3.714, "c": 5.528, "beta": 108.11}, "sites": [["Mn", "2a", 0, 0, 0], ["Mn", "4i", 0.3271, 0, 0.6621], ["Mn", "4i", 0.3407, 0, 0.1727], ["Ir", "2c", 0, 0, 0.5]], "relaxed_in": "r²SCAN", "starting_structure": "a calculated one from the Alexandria database"}, "values": {"log_moment_slope_with_log_volume": 0.75, "hydrostatic_bulk_modulus_GPa": 104}, "ground_state": {"method": "r²SCAN", "program": "dft", "energy_above_hull_meV_per_atom": 15, "magnetic_order": "antiferromagnetic"}, "notes_on_the_results": {"notes": ["With 2% less and more volume (steps of 0.02 in ln V), and the shape and atoms relaxed, in the same magnetic order, the pressure changes by +2.15 and −1.99 GPa, which is a bulk modulus of 104 GPa. Each 1% of volume changes a by 0.41%, b by 0.21% and c by 0.36%, and the angles too.", "The integral of the spin density's size, which is 3.31 μB per atom, changes by −1.54% when squeezed and by +1.46% when stretched, so d ln m/d ln V is 0.75.", "The remaining notes are on the crystal's structure and ground state.", "The crystal's relaxation moved far from the starting structure.", "The crystal's relaxation began in space group Cm with 6 atoms in the primitive cell, and ended within 0.03 Å of the higher symmetry of space group C2/m.", "A non-collinear magnetic order, of which none was calculated, is likely to be lower."]}, "run_times": {"this_property": ["r²SCAN relaxation in a fixed cell, 9 runs (12 atoms, 486 k-points, spin-polarised): from 34 s (2 steps) to 71 s (3 steps) on 16 vCPUs, summing to 7.3 min."]}}